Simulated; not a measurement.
{"formula": "K2(PF6)Br", "space_group": "C2/m", "property": "relaxed structure and formation energy", "method": {"name": "r²SCAN", "program": "dft", "known_error": "On oxides and halides in our tests, it missed measured formation enthalpies by 0.07 eV per atom and volumes by 1% on average. Its competing phases and elements may have used any of our builds. Put on one zero, their energies agreed within 0.13 meV per atom in nine of ten, but about one magnetic run in fifty ended in another state."}, "notes": ["The hull is built from a list of measured and predicted phases of these elements, in the same method. Most of those were relaxed by a learned potential and then loosely by DFT, which in a few left the potential's cell as it was.", "A label such as F1 counts that element's sites, in the structure's order.", "Our list of phases has no other structure of this formula, so none was compared.", "The gap of a halide in r²SCAN is typically 25 to 35% too narrow, by our tests."], "caution": "Some of these results are doubtful; see the notes after them.", "values": {"formation_energy_eV_per_atom": -2.794, "energy_above_hull_meV_per_atom": 22, "cohesive_energy_eV_per_atom": 3.96, "band_gap_eV": 5.32, "gap_is_direct": false, "least_direct_gap_eV": 5.35, "density_g_per_cm3": 2.73, "volume_Å3_per_atom": 18.43, "magnetic_order": "none", "dimensions_of_bonding": 3, "is_polar": false, "nearest_neighbours_Å": {"P–F": 1.61, "K–F": 2.77, "K–Br": 3.37}, "neighbours": {"K": "8 F (4 at 2.77 to 2.83 and 4 at 3.22 to 3.34 Å) and 3 Br (1 at 3.37 and 2 at 3.49 Å) [1 more F at 3.99 Å]", "P": "6 F (4 at 1.61 and 2 at 1.62 Å)", "Br": "6 K (2 at 3.37 and 4 at 3.49 Å)", "F1": "1 P at 1.62 Å and 2 K at 2.77 Å", "F2": "1 P at 1.61 Å and 2 K at 2.83 and 3.22 Å"}, "shortest_distances_of_other_pairs_Å": {"K–P": 3.72}, "lowest_mixture_of_other_formulas": [{"formula": "KPF6", "space_group": "R-3", "share_of_atoms": 0.8, "formation_energy_eV_per_atom": -3.022, "structure_is_from": "the Materials Project"}, {"formula": "KBr", "space_group": "Fm-3m", "share_of_atoms": 0.2, "formation_energy_eV_per_atom": -1.988, "structure_is_from": "the Materials Project"}], "energy_above_that_mixture_meV_per_atom": 22}, "structure": {"cell": {"a": 8.801, "b": 5.051, "c": 8.719, "beta": 108.01}, "sites": [["K", "4i", 0.2461, 0, 0.7209], ["P", "2a", 0, 0, 0], ["Br", "2d", 0, 0.5, 0.5], ["F", "4i", 0.1563, 0, 0.1591], ["F", "8j", 0.0798, 0.2259, 0.9191]], "relaxed_in": "r²SCAN", "before_relaxation": {"source": "a calculated one from the Alexandria database", "space_group": "C2/m", "cell": {"a": 9.903, "b": 5.223, "c": 7.877, "beta": 112.7}, "sites": [["K", "4i", 0.2271, 0, 0.7088], ["P", "2a", 0, 0, 0], ["Br", "2d", 0, 0.5, 0.5], ["F", "4i", 0.1102, 0, 0.2192], ["F", "8j", 0.1001, 0.2211, 0.959]]}}, "notes_on_the_results": {"notes": ["DFT reaches this structure both by itself and after a learned potential has taken the relaxation's first steps. No distortion of lower symmetry was looked for, except any that an order of spins or orbitals brings, so the crystal may be unstable against one.", "The crystal's relaxation moved far from the starting structure.", "The formation energy is relative to bcc K, black P (measured enthalpies usually start from red P or else from white P, which lies higher), solid Br₂ and F₂ molecules.", "No moments survive from a start with parallel spins.", "The band gap is indirect, from a point near k = (1, 0.25, −0.5) to Γ. The least direct gap lies at Γ. Here k is in the reciprocal axes of the conventional cell."]}, "run_times": {"relaxation_and_ground_state": ["The learned potential PET-MAD, first guess at the structure, which DFT may not use (10 atoms): 15 s on 4 vCPUs (AMD EPYC).", "r²SCAN single point, 3 runs (10 atoms): from 7 s (64 k-points, spin-polarised) to 29 s (240 k-points) on 4 vCPUs (Intel Xeon), summing to 43 s.", "r²SCAN relaxation, 3 runs (10 atoms): from 13 s (32 k-points, 2 steps) to 17 s (30 k-points, 9 steps) on 4 vCPUs (Intel Xeon), summing to 46 s.", "r²SCAN single point with band energies, 2 runs (10 atoms, 64 k-points): 16 s (bands at 19 k-points) and 29 s (bands at 79 k-points) on 4 vCPUs (Intel Xeon).", "Together these used 9.9 vCPU-minutes."]}}